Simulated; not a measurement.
{"step": "CH2NC* + O* → CHNC* + OH*", "face": "Ru(0001)", "about": "Part of a network of reactions for the thermal atomic layer deposition of Ru on itself. The slab was cut from the crystal at rev-vdW-DF2's lattice (a = 2.711, c = 4.276 Å), and is 6.4 Å thick, with its lowest 50% of atoms held. In rev-vdW-DF2's tests of this slab with Cl, CO and an adatom, a finer k-mesh than the energies' moved an energy of adsorption by up to 0.01 eV (0.5%), a wider cell (where the site was the same) by 0.01 eV (0.6%), and more held layers by 0.07 eV (3.3%), where the percentages are of those energies' mean size.", "method": "Plane-wave PAW DFT in our DFT code. rev-vdW-DF2 made the structures and vibrations, from starts that learned potentials proposed, and r²SCAN+rVV10, optB88-vdW and RPBE are single points on those structures. optB88-vdW is close kin to rev-vdW-DF2, so their agreement shows little, and RPBE has no dispersion, so it binds large fragments too weakly. A star marks what is adsorbed. Each fragment is alone in its cell on a clean face, where a film that grows is crowded and rough. Energies are electronic, with no zero-point energy unless they say so. The slab is Ru64, with its lowest 32 atoms held, in a cell of 1.02 nm² by 22.5 Å, with a dipole correction. Its k-mesh is 2×2 shifted for structures and 3×3 shifted for energies, which are extrapolated from a Gaussian smearing of 0.2 eV. Each energy had a search for lower electronic states. rev-vdW-DF2's also tested for a magnet, and the other methods have spin only where it found one. Wavenumbers are with the slab held still, so by the reduced mass the stretch of a bond to one of its atoms is too low, by up to about half where that atom is much the lighter. Reactants and products are each at their lowest found, and apart, from runs that aren't among those timed here. Atoms count as bonded within 1.22 times the sum of their covalent radii plus 0.1 Å, and hollows of different stacking aren't told apart.", "search": "The learned potential PET-MAD began 18 scans and 40 guesses with the bonds half made, and refined the lowest, which it also tried at 24 other places. Another learned potential climbed from 32 copies of the lowest tops. DFT tried 3 of the lowest paths, and a lower one may exist. Moves between sites and conformers are taken to be faster than the step. One calculator jumped between all these structures, which is the likely cause of any warning on its trajectory's energy.", "known_errors": ["Against 15 barriers of small molecules on Ru, Rh, Ir and NiAl, derived from measurements (three are those of functionals that match molecular beams, one of them RPBE), the mean absolute error was 0.41 eV (46% of the mean size) in rev-vdW-DF2, 0.50 (55%) in r²SCAN+rVV10, 0.35 (39%) in optB88-vdW and 0.16 (18%) in RPBE. On average rev-vdW-DF2 put the 7 from the gas 0.56 eV (77%) too low, the 5 splittings on the surface 0.29 eV (31%) too low and the 3 recombinations 0.28 eV (22%) too high. In rev-vdW-DF2, 29 differences between them of over 0.2 eV (0.87 on average) were 58% off, and 86% had the right sign. So rev-vdW-DF2 missed our pass mark (0.2 eV and 25%, with differences under 50% off and 85% right in sign). RPBE met it. Trends between faces are barely tested. No measured case had a halogen, a precursor or a large ligand, or was on Mo or a silicide.", "A random 162 steps were searched again on PET-MAD alone, about three times as hard and from another seed. In rev-vdW-DF2 its top was over 0.1 eV lower (about 14% of a typical barrier) in 24, and that much higher in 11. Only 10 of the lower ones were converged saddles that lead to the products, and those were at most 0.5 eV lower.", "As a test of the program alone, VASP made r²SCAN+rVV10 single points on the same structures for 1099 steps of smaller fragments without spin. Its barriers differed from our DFT code's by a mean 0.004 eV (0.6% of their mean size), and by at most 0.03."], "outcome": "The top is a saddle that was converged on DFT's forces, with a negative curvature along its mode. DFT relaxations from its two sides gave the structures before and after it. Those could stop at 0.05 eV/Å, so either may be a shelf and no true minimum.", "top_above_the_reactants_eV": {"rev-vdW-DF2": 1.63, "r²SCAN+rVV10": 1.69, "optB88-vdW": 1.74, "RPBE": 1.8, "range": "0.17 eV, 10% of their mean size (0.11 eV without RPBE)"}, "reaction_energy_eV": {"rev-vdW-DF2": 0.61, "r²SCAN+rVV10": 0.54, "optB88-vdW": 0.7, "RPBE": 0.79, "range": "0.25 eV, 38% of their mean size (0.16 eV without RPBE)", "signs": "agree"}, "rates": {"about": "By transition-state theory, at kT/h over the highest in free energy of the top and the two sides, with no tunnelling, diffusion or count of equivalent paths. Where two fragments meet, a constant is per site, and is to be multiplied by both coverages. The adsorbate's atoms vibrate harmonically on a rigid slab, with imaginary modes and those under 50 cm⁻¹ raised to that, which understates the entropy of what is loosely bound.", "°C": [200, 300, 400], "forward": {"rev-vdW-DF2_zero_point_change_to_the_top_eV": -0.18, "rev-vdW-DF2_prefactor_over_the_top_at_300_°C_per_s": "3.5e+12", "log10_rate_constant_per_s": {"rev-vdW-DF2": [-3.0, -0.2, 1.7], "r²SCAN+rVV10": [-3.5, -0.7, 1.3], "optB88-vdW": [-4.1, -1.2, 0.9], "RPBE": [-4.8, -1.7, 0.4], "range": [1.8, 1.5, 1.3], "range_without_RPBE": [1.1, 1.0, 0.8]}}, "backward": {"rev-vdW-DF2_zero_point_change_to_the_top_eV": -0.11, "rev-vdW-DF2_prefactor_over_the_top_at_300_°C_per_s": "4.9e+12", "log10_rate_constant_per_s": {"rev-vdW-DF2": [3.0, 4.7, 5.9], "r²SCAN+rVV10": [1.7, 3.6, 4.9], "optB88-vdW": [2.7, 4.5, 5.7], "RPBE": [3.0, 4.7, 5.9], "range": [1.3, 1.1, 1.0], "range_without_RPBE": [1.3, 1.1, 1.0]}}}, "in_rev-vdW-DF2": {"apart": {"CH2NC*": "C to 3 Ru; N to 1 Ru", "O*": "O to 3 Ru", "CHNC*": "C to 3 Ru; N to 1 Ru; C to 2 Ru", "OH*": "O to 3 Ru"}, "along_the_path": {"before": {"eV_against_the_top_on_the_structures_mesh": -1.1, "parting_C3–H4_Å": 1.12, "forming_H4–O6_Å": 3.03, "bonded": "C to 3 Ru; N to 1 Ru; C to 1 Ru; O to 3 Ru"}, "top": {"eV_against_the_top_on_the_structures_mesh": 0.0, "parting_C3–H4_Å": 1.39, "forming_H4–O6_Å": 1.35, "bonded": "C to 3 Ru; N to 1 Ru; C to 2 Ru; O to 2 Ru"}, "after": {"eV_against_the_top_on_the_structures_mesh": -0.99, "parting_C3–H4_Å": 3.58, "forming_H4–O6_Å": 0.97, "bonded": "C to 3 Ru; N to 1 Ru; C to 2 Ru; O to 3 Ru"}}, "at_the_top": {"bonds_to_the_slab_Å": {"C1–Ru(s)": [1.98, 2.03, 2.1], "N2–Ru(s)": [2.19], "C3–Ru(s)": [2.21, 2.37], "O6–Ru(s)": [2.01, 2.06]}, "own_bonds_Å": {"C1–N2": 1.35, "N2–C3": 1.4, "C3–H4": 1.39, "C3–H5": 1.1}, "bader_charge_e": -1.4, "bader_charges_e": {"C1": 0.01, "N2": -0.99, "C3": 0.04, "H4": 0.34, "H5": 0.07, "O6": -0.87}, "work_function_eV": {"clean": 5.3, "with_it": 5.36}, "d_band_centre_of_the_bonded_atoms_when_clean_eV": -1.46, "largest_move_of_a_slab_atom_Å": 0.13, "wavenumbers_cm-1": "1541i 118 252 283 319 356 413 455 498 540 631 812 984 1078 1151 1217 1292 3013", "structure_Å": "C1 0.00 0.00 1.25; N2 -0.72 -0.75 2.12; C3 -0.66 -2.13 1.91; H4 0.71 -2.38 1.85; H5 -1.29 -2.67 2.62; O6 1.99 -2.04 1.62; Ru(s) -1.51 -0.87 0.08; Ru(s) -0.08 1.60 0.09; Ru(s) 1.40 -0.85 0.05; Ru(s) -0.11 -3.19 0.05; Ru(s) 2.62 -3.14 0.07"}}, "run_times": ["a search for a fragment's poses with the learned potential PET-MAD (69 atoms): 264 s on 16 vCPUs (AMD EPYC).", "a search for a step's saddles with the learned potential PET-MAD (70 atoms): 1,183 s on 16 vCPUs (AMD EPYC).", "rev-vdW-DF2 search for a saddle and its ends in our DFT code, with the learned potential PET-MAD choosing the steps (70 atoms): 852 s on 16 vCPUs (AMD EPYC).", "rev-vdW-DF2 relaxation of a slab in our DFT code (64 atoms): 29 s on 16 vCPUs (AMD EPYC).", "rev-vdW-DF2 single point on a slab in our DFT code, with a search for lower electronic states, 3 runs (64 to 70 atoms): 16 to 365 s each on 16 vCPUs (AMD EPYC).", "r²SCAN+rVV10 single point on a slab in our DFT code, with a search for lower electronic states, 2 runs (64 to 70 atoms): 130 to 189 s each on 16 vCPUs (AMD EPYC).", "optB88-vdW single point on a slab in our DFT code, with a search for lower electronic states, 2 runs (64 to 70 atoms): 32 to 73 s each on 16 vCPUs (AMD EPYC).", "RPBE single point on a slab in our DFT code, with a search for lower electronic states, 2 runs (64 to 70 atoms): 24 to 73 s each on 16 vCPUs (AMD EPYC).", "searches for saddles and their ends with a learned potential, and not DFT (70 atoms): 16 s on one shared H100.", "rev-vdW-DF2 force constants of an adsorbate by finite differences in our DFT code (70 atoms): 583 s on 16 vCPUs (AMD EPYC)."]}